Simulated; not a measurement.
{"formula": "BaSrGe4", "space_group": "Immm", "property": "electric field gradients and quadrupole couplings", "method": {"name": "r²SCAN", "program": "dft", "known_error": "In our tests on 74 crystals, 83 quadrupole couplings of various elements lay typically 10% from the measured ones, and within 25% four times in five, though small ones can be far off."}, "notes": ["The gradients are for atoms at rest. Vzz is the tensor's principal value of largest size. A coupling is the size of eQVzz/h, for the isotope's tabulated quadrupole moment Q (Stone, IAEA, INDC(NDS)-0833, 2021)."], "caution": "Some of these results are doubtful; see the notes after them.", "values": {"sites": {"Ba": {"Vzz_1e21_V_per_m2": 2.44, "asymmetry": 0.5, "Vzz_axis": "along a", "isotope": "137Ba", "quadrupole_coupling_size_MHz": 13.9, "highest_NQR_line_MHz": 7.26}, "Sr": {"Vzz_1e21_V_per_m2": -3.05, "asymmetry": 0.92, "isotope": "87Sr", "quadrupole_coupling_size_MHz": 22.5, "highest_NQR_line_MHz": 3.48}, "Ge": {"Vzz_1e21_V_per_m2": 7.7, "asymmetry": 0.87, "isotope": "73Ge", "quadrupole_coupling_size_MHz": 36.5, "highest_NQR_line_MHz": 5.69}}}, "structure": {"cell": {"a": 4.141, "b": 8.211, "c": 9.578}, "sites": [["Ba", "2a", 0, 0, 0], ["Sr", "2c", 0.5, 0.5, 0], ["Ge", "8l", 0, 0.3369, 0.2371]], "relaxed_in": "r²SCAN", "starting_structure": "a calculated one from the Alexandria database"}, "ground_state": {"method": "r²SCAN", "program": "dft", "energy_above_hull_meV_per_atom": 89, "magnetic_order": "none"}, "notes_on_the_results": {"notes": ["At Sr and Ge, a coarser mesh of k-points may change the gradient by up to a quarter, or by 0.04 × 10²¹ V/m² where it is small.", "Where the asymmetry is near 1, Vzz's sign and axis say little."]}, "run_times": {"this_property": ["r²SCAN single point with electric field gradients (6 atoms, 2,400 k-points): 14 s on 16 vCPUs (AMD EPYC).", "r²SCAN single point with electric field gradients (6 atoms, 1,152 k-points): 25 s on 4 vCPUs (AMD EPYC).", "Together these used 5.4 vCPU-minutes."]}}